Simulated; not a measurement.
{"formula": "CuVO3F", "space_group": "P-1", "property": "electric field gradients and quadrupole couplings", "method": {"name": "r²SCAN+U (U = 3 eV on Cu and 1 eV on V)", "program": "dft", "known_error": "In our tests on 74 crystals, none a known magnet or with a U, 83 quadrupole couplings lay typically 10% from the measured ones, but small ones can be far off, and in four salts with nearly degenerate d orbitals Fe's Mössbauer splittings were mostly 1.6 to 3 times too large."}, "notes": ["The gradients are for atoms at rest. Vzz is the tensor's principal value of largest size. A coupling is the size of eQVzz/h, for the isotope's tabulated quadrupole moment Q (Stone, IAEA, INDC(NDS)-0833, 2021). A site's number counts its element's sites in the structure's order.", "The gradients are those of the magnetic state, whose order, uneven filling of the orbitals or slight distortion can give a site a gradient or an asymmetry that the structure's symmetry forbids. Where it makes a site's atoms differ, the largest is given. An NQR line leaves out the hyperfine field of that order, which would split it.", "The remaining notes are on the crystal's structure and ground state.", "In our tests on ten oxides and oxychlorides of divalent Cu, the gap in r²SCAN with a U missed measured ones by 0.4 eV on average, and was from 1.0 too narrow to 0.4 too wide.", "r²SCAN+U can choose the wrong magnetic order, or give one to a crystal that really has none."], "caution": "Some of these results are doubtful; see the notes after them.", "values": {"sites": {"Cu": {"Vzz_1e21_V_per_m2": -17.7, "asymmetry": 0.19, "Vzz_axis": "at 89° to its shortest bond (to O)", "isotope": "63Cu", "quadrupole_coupling_size_MHz": 94.1, "highest_NQR_line_MHz": 47.4}, "V": {"Vzz_1e21_V_per_m2": 4.5, "asymmetry": 0.25, "isotope": "51V", "quadrupole_coupling_size_MHz": 5.66, "highest_NQR_line_MHz": 1.2}, "O1": {"Vzz_1e21_V_per_m2": -3.55, "asymmetry": 0.4, "isotope": "17O", "quadrupole_coupling_size_MHz": 2.2, "highest_NQR_line_MHz": 0.641}, "O2": {"Vzz_1e21_V_per_m2": 2.37, "asymmetry": 0.31, "isotope": "17O", "quadrupole_coupling_size_MHz": 1.47, "highest_NQR_line_MHz": 0.432}, "O3": {"Vzz_1e21_V_per_m2": 5.33, "asymmetry": 0.22, "isotope": "17O", "quadrupole_coupling_size_MHz": 3.3, "highest_NQR_line_MHz": 0.981}, "F": {"Vzz_1e21_V_per_m2": 8.65, "asymmetry": 0.97}}}, "structure": {"cell": {"a": 3.505, "b": 6.375, "c": 6.399, "alpha": 67.59, "beta": 87.94, "gamma": 83.44}, "sites": [["Cu", "2i", 0.2155, 0.3432, 0.205], ["V", "2i", 0.2416, 0.1683, 0.7869], ["O", "2i", 0.1898, 0.3939, 0.8859], ["O", "2i", 0.2234, 0.3062, 0.5146], ["O", "2i", 0.2526, 0.9166, 0.1445], ["F", "2i", 0.3083, 0.8571, 0.742]], "relaxed_in": "r²SCAN+U (U = 3 eV on Cu and 1 eV on V)", "starting_structure": "a calculated one from the Open Quantum Materials Database"}, "ground_state": {"method": "r²SCAN+U", "program": "dft", "energy_above_hull_meV_per_atom": 0, "magnetic_order": "antiferromagnetic"}, "notes_on_the_results": {"notes": ["By Löwdin's projections, Cu's d orbitals hold 9.20 electrons, and dxy + dx²−y² − (dxz + dyz)/2 − dz² is −0.70, with z along the axis of Vzz. These counts move charge from anions to cations, so they compare only between sites with like neighbours, and to about 0.03 electron. A positive imbalance makes Vzz more positive, but uneven p orbitals, which aren't counted, often outweigh it.", "Where the asymmetry is near 1, Vzz's sign and axis say little.", "The remaining notes are on the crystal's structure and ground state.", "The electrons with a U may settle in several states, and this is the lowest that a search found in this cell."]}, "run_times": {"this_property": ["r²SCAN+U single point with electric field gradients (12 atoms, 324 k-points, spin-polarised): 93 s on 16 vCPUs (AMD EPYC).", "r²SCAN+U single point (12 atoms, 324 k-points, spin-polarised): 1.7 min on 16 vCPUs (AMD EPYC).", "Together these used 52 vCPU-minutes."]}}